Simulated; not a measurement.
{"formula": "Nb6MnAl2", "space_group": "P-62m", "property": "relaxed structure and formation energy", "method": {"name": "r²SCAN", "program": "dft", "known_error": "On magnetic metals in our tests, it missed measured formation enthalpies by 0.08 eV per atom and volumes by 2% on average. Its competing phases and elements may have used any of our builds. Put on one zero, their energies agreed within 0.13 meV per atom in nine of ten, but about one magnetic run in fifty ended in another state."}, "notes": ["A learned potential took the relaxation's first steps, and DFT finished it. No distortion of lower symmetry was looked for, except any that an order of spins or orbitals brings, so the crystal may be unstable against one.", "The hull is built from a list of measured and predicted phases of these elements, in the same method. Most of those were relaxed by a learned potential and then loosely by DFT, which in a few left the potential's cell as it was.", "In our tests the cohesive energies of 22 transition metals missed by 0.4 eV per atom on average, and a compound carries its elements' errors in proportion.", "The states at the Fermi level are averaged over about 0.1 eV.", "A label such as Nb1 counts that element's sites, in the structure's order.", "The formation energy is relative to bcc Nb, antiferromagnetic δ-Mn (lower in r²SCAN than its usual form) and fcc Al.", "Our list of phases has no other structure of this formula, so none was compared.", "r²SCAN can give a metal moments that are too large, or that the real one lacks, and can choose the wrong order."], "values": {"formation_energy_eV_per_atom": -0.119, "energy_above_hull_meV_per_atom": 120, "cohesive_energy_eV_per_atom": 5.56, "band_gap_eV": 0.0, "states_at_fermi_level_per_eV_per_atom": 0.75, "unenhanced_sommerfeld_coefficient_mJ_per_K2_per_mol_of_atoms": 1.76, "density_g_per_cm3": 7.23, "volume_Å3_per_atom": 17.0, "magnetic_order": "ferromagnetic", "kind_of_order_is_decided_in_this_method": true, "net_moment_μB_per_formula_unit": 0.51, "dimensions_of_bonding": 3, "is_polar": false, "nearest_neighbours_Å": {"Nb–Mn": 2.49, "Nb–Al": 2.76}, "neighbours": {"Nb1": "4 Al at 2.76 Å, 8 Nb (2 at 2.96, 4 at 3.10 and 2 at 3.29 Å) and 1 Mn at 3.00 Å", "Nb2": "2 Mn at 2.49 Å (83° apart), 2 Al at 2.77 Å and 10 Nb at 2.96 to 3.29 Å", "Mn": "9 Nb (6 at 2.49 and 3 at 3.00 Å)", "Al": "9 Nb (6 at 2.76 and 3 at 2.77 Å) and 2 Al at 3.29 Å"}, "shortest_distances_of_other_pairs_Å": {"Mn–Mn": 3.29}, "lowest_mixture_of_other_formulas": [{"formula": "Nb2Al", "space_group": "P4_2/mnm", "share_of_atoms": 0.667, "formation_energy_eV_per_atom": -0.349, "structure_is_from": "the Materials Project"}, {"formula": "NbMn2", "space_group": "Ama2", "share_of_atoms": 0.167, "formation_energy_eV_per_atom": -0.037}, {"formula": "Nb", "share_of_atoms": 0.167}], "energy_above_that_mixture_meV_per_atom": 120}, "structure": {"cell": {"a": 7.33, "c": 3.289}, "sites": [["Nb", "3f", 0.409, 0, 0], ["Nb", "3g", 0.7449, 0, 0.5], ["Mn", "1a", 0, 0, 0], ["Al", "2d", "1/3", "2/3", 0.5]], "relaxed_in": "r²SCAN", "before_relaxation": {"source": "a calculated one from the Alexandria database", "space_group": "P-62m", "cell": {"a": 7.381, "c": 3.271}, "sites": [["Nb", "3f", 0.4074, 0, 0], ["Nb", "3g", 0.7442, 0, 0.5], ["Mn", "1a", 0, 0, 0], ["Al", "2d", "1/3", "2/3", 0.5]]}}, "run_times": {"relaxation_and_ground_state": ["The learned potential PET-OMat, first guess at the structure, which DFT may not use (9 atoms): 8 s on 4 vCPUs (Intel Xeon).", "r²SCAN single point, 9 runs (9 atoms): from 13 s (63 k-points, spin-polarised) to 64 s (720 k-points, spin-polarised) on 4 vCPUs (Intel Xeon), summing to 5.2 min.", "r²SCAN single point, 6 runs (18 atoms, spin-polarised): from 9 s (150 k-points, light settings) to 73 s (288 k-points) on 16 vCPUs, summing to 4.1 min.", "r²SCAN relaxation, 5 runs: from 13 s (9 atoms, 720 k-points, 5 steps) to 31 s (18 atoms, 165 k-points, spin-polarised, 7 steps) on 16 vCPUs, summing to 2.0 min.", "r²SCAN relaxation (9 atoms, 275 k-points, 5 steps): 23 s on 4 vCPUs (Intel Xeon).", "r²SCAN single point, 3 runs (spin-polarised, light settings): from 2.2 min (36 atoms, 81 k-points) to 9.3 min (36 atoms, 144 k-points) on 16 vCPUs (Intel Xeon), summing to 14 min.", "r²SCAN single point, 3 runs (spin-polarised, light settings): from 48 s (9 atoms, 300 k-points) to 4.6 min (18 atoms, 162 k-points) on 4 vCPUs (Intel Xeon), summing to 6.4 min.", "r²SCAN single point with band energies (9 atoms, 735 k-points, bands at 144 k-points, spin-polarised): 26 s on 16 vCPUs (Intel Xeon).", "Together these used 6.4 vCPU-hours."]}}